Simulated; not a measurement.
{"formula": "Sc5Ru3", "space_group": "P6_3/mcm", "property": "plasma frequency and Fermi velocity", "method": {"name": "r²SCAN", "program": "The DFT code and BoltzTraP2 26.3.1", "known_error": "In our tests on 28 metals, its plasma frequencies missed the measured ones by 13% in the median and were mostly too high, most of all in the magnets Fe and FeSn, at 1.7 and 2.6 times the measured."}, "notes": ["BoltzTraP2 interpolated the bands from 976 irreducible k-points. The sums over the Fermi surface are at 300 K, without spin–orbit coupling. The plasma frequency is Drude's, unscreened. All electrons are taken to have one mean free path λ, which isn't calculated. Correlations that make electrons heavier are left out."], "caution": "The crystal's structure or ground state is in some doubt; see the notes after the results.", "values": {"plasma_frequency_eV": 2.61, "rms_fermi_velocity_1e5_m_per_s": 2.75, "resistivity_times_mean_free_path_1e-16_ohm_m2": 21.4, "lowest_plasma_frequency_eV": 2.11, "highest_plasma_frequency_eV": 3.4, "resistivity_times_mean_free_path_along_best_axis_1e-16_ohm_m2": 12.2, "resistivity_times_mean_free_path_along_worst_axis_1e-16_ohm_m2": 34.5}, "structure": {"cell": {"a": 7.703, "c": 5.861}, "sites": [["Sc", "4d", "1/3", "2/3", 0], ["Sc", "6g", 0.2588, 0, 0.25], ["Ru", "6g", 0.6029, 0, 0.25]], "relaxed_in": "r²SCAN", "starting_structure": "a calculated one from the Materials Project"}, "ground_state": {"method": "r²SCAN", "program": "dft", "energy_above_hull_meV_per_atom": 93, "magnetic_order": "none"}, "notes_on_the_results": {"notes": ["The plasma frequency is 2.11 eV in the ab plane and 3.40 along c, with a root mean square of 2.61. On their own k-mesh, these sums have 0.65 states per eV and atom at the Fermi level.", "The resistivity times λ is 34.5 × 10⁻¹⁶ Ω m² in the ab plane and 12.2 along c, with a harmonic mean of 21.4.", "The remaining notes are on the crystal's structure and ground state.", "Another structure of this formula, one from Alexandria in space group P4/mmm, lies 92 meV per atom below the crystal."]}, "run_times": {"this_property": ["r²SCAN single point with band energies, 9 runs (16 atoms, 175 k-points): from 11 s (bands at 171 k-points) to 94 s (bands at 976 k-points) on 16 vCPUs, summing to 5.1 min.", "BoltzTraP2, band interpolation and Boltzmann transport, 5 runs (16 atoms, 7 bands): from 2 s (35 irreducible k-points) to 9 s (976 irreducible k-points) on 4 vCPUs (AMD EPYC), summing to 21 s.", "Together these used 83 vCPU-minutes."]}}